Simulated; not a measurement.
{"formula": "Ag5Zn", "space_group": "P4/mmm", "property": "plasma frequency and Fermi velocity", "method": {"name": "r²SCAN", "program": "The DFT code and BoltzTraP2 26.3.1", "known_error": "In our tests on 28 metals, its plasma frequencies missed the measured ones by 13% in the median and were mostly too high, most of all in the magnets Fe and FeSn, at 1.7 and 2.6 times the measured."}, "notes": ["BoltzTraP2 interpolated the bands from 507 irreducible k-points. The sums over the Fermi surface are at 300 K, without spin–orbit coupling. The plasma frequency is Drude's, unscreened. All electrons are taken to have one mean free path λ, which isn't calculated. Correlations that make electrons heavier are left out."], "structure": {"cell": {"a": 2.914, "c": 11.798}, "sites": [["Ag", "1a", 0, 0, 0], ["Ag", "2g", 0, 0, 0.3466], ["Ag", "2h", 0.5, 0.5, 0.1725], ["Zn", "1d", 0.5, 0.5, 0.5]], "relaxed_in": "r²SCAN", "starting_structure": "a calculated one from the Alexandria database"}, "values": {"plasma_frequency_eV": 8.48, "rms_fermi_velocity_1e5_m_per_s": 13.3, "resistivity_times_mean_free_path_1e-16_ohm_m2": 9.46, "lowest_plasma_frequency_eV": 8.32, "highest_plasma_frequency_eV": 8.8, "resistivity_times_mean_free_path_along_best_axis_1e-16_ohm_m2": 9.37, "resistivity_times_mean_free_path_along_worst_axis_1e-16_ohm_m2": 9.64}, "ground_state": {"method": "r²SCAN", "program": "dft", "energy_above_hull_meV_per_atom": 7, "magnetic_order": "none"}, "notes_on_the_results": {"notes": ["The plasma frequency is 8.32 eV in the ab plane and 8.80 along c, with a root mean square of 8.48. On their own k-mesh, these sums have 0.26 states per eV and atom at the Fermi level.", "The resistivity times λ is 9.37 × 10⁻¹⁶ Ω m² in the ab plane and 9.64 along c, with a harmonic mean of 9.46."]}, "run_times": {"this_property": ["r²SCAN single point with band energies, 4 runs (6 atoms, 484 k-points): from 20 s (bands at 84 k-points) to 37 s (bands at 320 k-points) on 4 vCPUs, summing to 1.7 min.", "r²SCAN single point with band energies (6 atoms, 484 k-points, bands at 507 k-points): 9 s on 16 vCPUs (AMD EPYC).", "BoltzTraP2, band interpolation and Boltzmann transport, 3 runs (6 atoms, 6 bands): from 11 s (84 irreducible k-points) to 14 s (507 irreducible k-points) on 4 vCPUs (AMD EPYC), summing to 38 s.", "Together these used 12 vCPU-minutes."]}}